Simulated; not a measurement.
{"conductor": "Ir (fcc)", "boundary": "Σ11 (113)[1-10] symmetric tilt boundary", "disorientation_deg": 50.5, "guest": "F", "series": ["The resistance that guests add to the Σ11 (113)[1-10] symmetric tilt boundary of Ir (fcc)", "The resistance that F adds to conductors' grain boundaries"], "method": "Landauer transmission at zero bias between two semi-infinite perfect crystals, from plane-wave PAW DFT in our DFT code, in r²SCAN, PBEsol, LAK (the meta-GGA of Lebeda, Aschebrock and Kümmel) and PBEsol+SOC (with spin–orbit coupling), all on one structure. The junction's potential comes from a slab of 43 atoms, with about 15 Å or more of each crystal, k-points that span 38 Å or more, a Gaussian smearing of 0.1 eV and no search for lower electronic states. The program then solved that slab again with Fermi–Dirac occupations at 300 K, on k-points that it chose for an error of 1% in the resistance (760 inequivalent ones in r²SCAN, where the table of runs counts the first run's). Each crystal's potential comes from a bulk run of its own. The plane waves fade out smoothly around 570 eV in r²SCAN, 510 eV in PBEsol, 570 eV in LAK and 510 eV in PBEsol+SOC. The conductance per area, G, is averaged over the electrons' energies at 300 K, with the atoms at rest, and is summed over 1,284 inequivalent k-points in r²SCAN, which the program refined. With G₁ and G₂ the perfect crystals' ballistic conductances, the specific resistance is 1/G − (1/G₁ + 1/G₂)/2, a formula that takes the arriving electrons' directions to be randomised. 1 fΩ m² is 10⁻¹⁵ Ω m². Those sizes and methods are of the cell with 8.16 guests per nm². The clean boundary has the same cutoffs, in its own repeat.", "structure_found_by": "The clean boundary is flat, ordered and at 0 K. 2,755 trials on interatomic potentials, ranked by the learned potential PET-MAD, proposed its forms. r²SCAN relaxed the best in a periodic bicrystal, whose boundaries are about 13 Å apart, and this is the lowest that ended soundly, or the simplest that ties with it. It was then set between two perfect crystals at r²SCAN's lattice, which were held at the offset of that bicrystal's grains, and r²SCAN relaxed the 20 Å between them again, in a slab with about 7 Å or more of each. At 1.17 guests per nm², a learned potential proposed the guest's sites, r²SCAN relaxed 5 of them, and the lowest sound one was taken. Each denser cell starts from that site in a smaller repeat, with no new search, so it needn't be the lowest form at its coverage, and whether it would form wasn't calculated. Every cell was relaxed as a bicrystal with guests at one of its two boundaries, whose grains could part and slide, and then between perfect crystals as the clean one was. The guests are an ordered array, and not a random one. The dilute guest had no moment over 0.1 μB, so no cell has spin.", "tests": "On 15 ordered grain boundaries in 11 conductors, 25 Å of each crystal in the slab changed the resistance by at most 0.5%. Relaxing a region about 10 Å thicker around each of those boundaries changed its resistance by at most 2%. As a second code, SIESTA with TBtrans repeated 200 of our smaller ordered boundaries in PBEsol, on the same structures and by the same formula. Of those, 95 had a guest, and 183 were drawn at random. It gave no result on 2 more. Our DFT code's whole resistance differed from SIESTA's by a median 1.3%, and by at most 20%. In seven null tests, in which the guest was the host's own atom in a shaken supercell, the resistance came within 1.5% of the clean boundary's, and our margin for a real change is twice that. Without the refined run, what the guests add in the main method moved by a median 0.2% of the clean boundary's resistance, and by at most 3%, in 51 cells of 19 cases. A null test at copper's coherent twin was then 3.6% off, so without that run the margin is 7% at a boundary that reflects under a tenth.", "lab_check": "We found no usable measurement of what a known amount of an impurity adds to a boundary's resistance. On elemental metals' clean boundaries this method missed its lab check, as in earlier studies, since real polycrystals resisted up to several times as much.", "the_dilute_site": {"about": "In r²SCAN, PBEsol and RPBE, on r²SCAN's structures, scaled to each method's lattice, at a fixed length and at 0 K. A negative energy favours the boundary over the guest's lowest site in the bulk. In 20 tests, twice the area moved such an energy by about 0.04 eV on average (3 to 6% of the mean size), and by 0.2 eV at most. The lab check above isn't of these energies.", "sort": "in place of Ir", "distance_from_the_boundary's_plane_A": 0.61, "segregation_energy_eV": {"r²SCAN": -1.23, "PBEsol": -1.09, "RPBE": -1.08}}, "by_coverage": [{"guests_per_nm2": 1.17, "guests'_spacing_along_their_rows_and_between_those_A": [9.0, 9.5], "doubts": ["Some of these results are doubtful; see the notes after them."], "results": {"r²SCAN": {"specific_resistance_fOhm_m2": 0.366, "conductance_per_fOhm_m2": 1.166, "perfect_crystal's_ballistic_conductance_per_fOhm_m2": 2.04, "percent_of_channels_reflected": 42.7, "program's_estimate_of_the_k_sum's_error_in_the_conductance_percent": 0.8}, "PBEsol": {"specific_resistance_fOhm_m2": 0.359, "conductance_per_fOhm_m2": 1.181, "perfect_crystal's_ballistic_conductance_per_fOhm_m2": 2.05, "percent_of_channels_reflected": 42.4, "program's_estimate_of_the_k_sum's_error_in_the_conductance_percent": 0.8}, "LAK": {"specific_resistance_fOhm_m2": 0.384, "conductance_per_fOhm_m2": 1.133, "perfect_crystal's_ballistic_conductance_per_fOhm_m2": 2.0, "percent_of_channels_reflected": 43.4, "program's_estimate_of_the_k_sum's_error_in_the_conductance_percent": 0.8}, "PBEsol+SOC": {"specific_resistance_fOhm_m2": 0.405, "conductance_per_fOhm_m2": 1.087, "perfect_crystal's_ballistic_conductance_per_fOhm_m2": 1.94, "percent_of_channels_reflected": 44.0, "program's_estimate_of_the_k_sum's_error_in_the_conductance_percent": 0.9}}, "clean_boundary's_specific_resistance_fOhm_m2": {"r²SCAN": 0.286, "PBEsol": 0.281, "LAK": 0.3, "PBEsol+SOC": 0.332}, "added_resistance_fOhm_m2": {"r²SCAN": 0.08, "PBEsol": 0.078, "LAK": 0.084, "PBEsol+SOC": 0.073}, "added_as_percent_of_the_clean": {"r²SCAN": 28, "PBEsol": 28, "LAK": 28, "PBEsol+SOC": 22}, "agreement": "All 4 methods with a value have it raise the resistance, by 22% to 28%.", "in_r²SCAN": {"guest's_neighbours_within_1.25_times_its_shortest_bonds_A": {"Ir": [2.04, 2.12]}, "widening_over_the_clean_boundary_A": -0.01, "grains'_slide_from_the_start_A": 0.05, "largest_change_in_a_distance_under_3.5_A_from_the_start_A": 0.02, "guest's_Bader_charge_e": -0.65}, "notes_on_the_results": {"doubts": ["In PBEsol+SOC: the program didn't reach its target for the k-points."]}}, {"guests_per_nm2": 2.72, "guests'_spacing_along_their_rows_and_between_those_A": [6.1, 6.0], "doubts": ["Some of these results are doubtful; see the notes after them."], "results": {"r²SCAN": {"specific_resistance_fOhm_m2": 0.476, "conductance_per_fOhm_m2": 1.034, "perfect_crystal's_ballistic_conductance_per_fOhm_m2": 2.04, "percent_of_channels_reflected": 49.2, "program's_estimate_of_the_k_sum's_error_in_the_conductance_percent": 0.7}, "PBEsol": {"specific_resistance_fOhm_m2": 0.464, "conductance_per_fOhm_m2": 1.05, "perfect_crystal's_ballistic_conductance_per_fOhm_m2": 2.05, "percent_of_channels_reflected": 48.7, "program's_estimate_of_the_k_sum's_error_in_the_conductance_percent": 0.7}, "LAK": {"specific_resistance_fOhm_m2": 0.499, "conductance_per_fOhm_m2": 1.002, "perfect_crystal's_ballistic_conductance_per_fOhm_m2": 2.01, "percent_of_channels_reflected": 50.0, "program's_estimate_of_the_k_sum's_error_in_the_conductance_percent": 0.7}, "PBEsol+SOC": {"specific_resistance_fOhm_m2": 0.504, "conductance_per_fOhm_m2": 0.9798, "perfect_crystal's_ballistic_conductance_per_fOhm_m2": 1.94, "percent_of_channels_reflected": 49.4, "program's_estimate_of_the_k_sum's_error_in_the_conductance_percent": 0.9}}, "clean_boundary's_specific_resistance_fOhm_m2": {"r²SCAN": 0.286, "PBEsol": 0.281, "LAK": 0.3, "PBEsol+SOC": 0.332}, "added_resistance_fOhm_m2": {"r²SCAN": 0.19, "PBEsol": 0.183, "LAK": 0.199, "PBEsol+SOC": 0.172}, "added_as_percent_of_the_clean": {"r²SCAN": 66, "PBEsol": 65, "LAK": 66, "PBEsol+SOC": 52}, "agreement": "All 4 methods with a value have it raise the resistance, by 52% to 66%.", "in_r²SCAN": {"guest's_neighbours_within_1.25_times_its_shortest_bonds_A": {"Ir": [2.05, 2.11]}, "widening_over_the_clean_boundary_A": -0.03, "grains'_slide_from_the_start_A": 0.18, "largest_change_in_a_distance_under_3.5_A_from_the_start_A": 0.17, "guest's_Bader_charge_e": -0.65}, "notes_on_the_results": {"doubts": ["In PBEsol+SOC this cell or the clean one lacks the second, refined self-consistent run, so their difference is less sure."]}}, {"guests_per_nm2": 8.16, "guests'_spacing_along_their_rows_and_between_those_A": [2.7, 4.5], "doubts": ["Some of these results are doubtful; see the notes after them."], "results": {"r²SCAN": {"specific_resistance_fOhm_m2": 0.878, "conductance_per_fOhm_m2": 0.7305, "perfect_crystal's_ballistic_conductance_per_fOhm_m2": 2.04, "percent_of_channels_reflected": 64.1, "program's_estimate_of_the_k_sum's_error_in_the_conductance_percent": 0.8}, "PBEsol": {"specific_resistance_fOhm_m2": 0.802, "conductance_per_fOhm_m2": 0.7756, "perfect_crystal's_ballistic_conductance_per_fOhm_m2": 2.05, "percent_of_channels_reflected": 62.2, "program's_estimate_of_the_k_sum's_error_in_the_conductance_percent": 0.8}, "LAK": {"specific_resistance_fOhm_m2": 0.969, "conductance_per_fOhm_m2": 0.6806, "perfect_crystal's_ballistic_conductance_per_fOhm_m2": 2.0, "percent_of_channels_reflected": 66.0, "program's_estimate_of_the_k_sum's_error_in_the_conductance_percent": 0.8}, "PBEsol+SOC": {"specific_resistance_fOhm_m2": 0.831, "conductance_per_fOhm_m2": 0.7424, "perfect_crystal's_ballistic_conductance_per_fOhm_m2": 1.94, "percent_of_channels_reflected": 61.7, "program's_estimate_of_the_k_sum's_error_in_the_conductance_percent": 0.8}}, "clean_boundary's_specific_resistance_fOhm_m2": {"r²SCAN": 0.286, "PBEsol": 0.281, "LAK": 0.3, "PBEsol+SOC": 0.332}, "added_resistance_fOhm_m2": {"r²SCAN": 0.592, "PBEsol": 0.521, "LAK": 0.669, "PBEsol+SOC": 0.499}, "added_as_percent_of_the_clean": {"r²SCAN": 207, "PBEsol": 185, "LAK": 223, "PBEsol+SOC": 151}, "agreement": "All 4 methods with a value have it raise the resistance, by 151% to 223%.", "in_r²SCAN": {"guest's_neighbours_within_1.25_times_its_shortest_bonds_A": {"Ir": [2.1, 2.19, 2.31]}, "widening_over_the_clean_boundary_A": -0.25, "grains'_slide_from_the_start_A": 1.33, "largest_change_in_a_distance_under_3.5_A_from_the_start_A": 1.14, "guest's_Bader_charge_e": -0.65}, "notes_on_the_results": {"doubts": ["From its start at the searched site the grains slid by 1.3 Å, and neighbours' distances changed by up to 1.1 Å. So the boundary has changed its form, and the added resistance includes that.", "In the transmission's longer slab r²SCAN leaves a force of 0.10 eV/Å on a relaxed atom."]}}], "the_boundary": {"about": "In r²SCAN, for the clean boundary in the periodic bicrystal. A bond joins atoms within 3.28 Å. An atom is disturbed if its neighbours lie, as a root mean square, over a tenth of the shortest bond from their places in either grain.", "lattice_constants_A": [3.845, 3.845, 3.845], "energy_J_m2": 0.605, "excess_volume_A3_per_A2": 0.13, "repeat's_area_A2": 12.3, "the_boundary's_plane_is": "a mirror", "disturbed_atoms_per_nm2": 24.5, "net_bonds_missing_per_nm2": 8.2, "shortest_distances_A": {"bicrystal": {"Ir–Ir": 2.58}, "bulk": {"Ir–Ir": 2.72}}}, "structure_at_8.16_guests_per_nm2": {"guest's_place_among_the_atoms_between_counted_from_0": 7, "repeat_in_the_plane_A": [[2.7188, 0.0, 0.0], [1.3594, 4.5086, 0.0]], "lower_crystal": {"fills_the_heights_below_A": 2.976, "vectors_A": [[-2.7188, 0.0, 0.0], [1.3594, -4.5086, 0.0], [1.3594, -2.0494, 1.1593]], "atoms_A": [["Ir", 2.039, 3.564, 7.033]]}, "atoms_between_A": [["Ir", 0.679, 0.694, 3.557], ["Ir", 3.398, 3.159, 4.733], ["Ir", 2.039, 1.105, 5.872], ["Ir", 2.039, 3.555, 7.019], ["Ir", 0.679, 1.518, 8.224], ["Ir", 3.398, 4.002, 9.289], ["Ir", 2.039, 1.897, 10.509], ["F", 2.038, 3.76, 11.88], ["Ir", 0.679, 1.19, 12.68], ["Ir", 2.038, 3.001, 13.934], ["Ir", 2.038, 0.579, 15.004], ["Ir", 3.398, 2.666, 16.195], ["Ir", 0.679, 0.184, 17.354], ["Ir", 2.038, 2.227, 18.493], ["Ir", 3.398, 4.29, 19.66], ["Ir", 0.679, 1.826, 20.83], ["Ir", 2.038, 3.87, 21.975]], "upper_crystal": {"fills_the_heights_above_A": 22.566, "vectors_A": [[2.7188, 0.0, 0.0], [-1.3594, 4.5086, 0.0], [-1.3594, 2.0494, 1.1593]], "atoms_A": [["Ir", 2.038, -0.225, 19.668]]}}, "run_times": ["r²SCAN relaxation between two leads, in our DFT code, 2 runs (29 atoms): 38 to 129 s each on 16 vCPUs (AMD EPYC).", "r²SCAN relaxation of a bicrystal and its third vector, in our DFT code, 2 runs (154 atoms): 13 to 21 s each on one H200.", "r²SCAN relaxation between two leads, in our DFT code, 2 runs (87 to 203 atoms): 22 to 29 s each on one H200.", "r²SCAN transmission in our DFT code, 3 runs (43 to 301 atoms): 92 to 5,023 s each on one H200.", "PBEsol transmission in our DFT code, 2 runs (129 to 301 atoms): 885 to 2,950 s each on one H200.", "LAK transmission in our DFT code, 3 runs (43 to 301 atoms): 91 to 4,917 s each on one H200.", "PBEsol+SOC transmission in our DFT code, 4 runs (43 to 301 atoms): 225 to 5,582 s each on one H200.", "PBEsol transmission in our DFT code, 2 runs (43 atoms): 1,139 to 6,774 s each on 32 vCPUs (AMD EPYC).", "r²SCAN relaxation of a bicrystal and its third vector, in our DFT code, 4 runs (22 to 66 atoms): 23 to 209 s each on 16 vCPUs (AMD EPYC).", "transmission in our DFT code, with no result as it passed its time limit: 7,204 s on one H200.", "PBEsol+SOC transmission in our DFT code, in which at least one calculation stopped for want of memory: 246 s on 32 vCPUs (AMD EPYC).", "r²SCAN transmission in our DFT code (43 atoms): 16,256 s on 32 vCPUs (AMD EPYC).", "LAK transmission in our DFT code (43 atoms): 13,332 s on 32 vCPUs (AMD EPYC)."]}